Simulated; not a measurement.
{"formula": "CaMn4S8", "space_group": "R-3m", "property": "orbital make-up of the electronic states", "method": {"name": "r²SCAN, with Löwdin's projections of the states", "program": "our DFT code", "known_error": "In our tests on 61 crystals, our DFT code and VASP agreed within 0.05 eV on a centre and 1 point on a share nine times in ten, but another choice of orbitals often changes a share by 10 to 60% of itself, and typically moves a centre by 0.1 eV, or by 0.3 for an early metal's d and 0.7 for a metal's p."}, "notes": ["Our DFT code projects the states on free atoms' orbitals, made orthogonal by Löwdin's method, and our own script averages over energy, so counts and shares are approximate.", "A shell's centre is the mean energy of the middle 80% of its filled states, over all its element's atoms, and its marks are the means around their 10% and 90% points. Its count includes its share of the bonds, so a formally empty shell has one too.", "Energies are from the Fermi level, and states are counted down to −12 eV, or −17 for S 3p. A shell may have gaps between its marks, so its centre is a mean and needn't be a level. Weight in a distant band can pull a mark far out, and the centre too.", "Densities of states are of both spins, and are converged to about 5%, except beside narrow peaks and in dips. Those at the Fermi level are averaged over about 0.1 eV, so beside a steep edge they take in its tail.", "The rest of the states lies in shells that aren't named, such as most elements' outer s, or in no orbital, as between the atoms. Most metals' empty p shells aren't projected on, so their neighbours' counts and shares take in part of that weight.", "The empty d shell of Ca is projected on for the shares, and not for the counts.", "The d shell of Ca is wide enough to take in part of the neighbours' states, so its weight at the Fermi level can be too high.", "The remaining notes are on the crystal's structure and ground state.", "Without a U, r²SCAN can turn an insulating sulfide or selenide with moments into a metal, as r²SCAN did GaV₄S₈ in our tests, though most such metals had no gap in HSE06 either.", "r²SCAN can give a metal moments that are too large, or that the real one lacks, and can choose the wrong order."], "caution": "The crystal's structure or ground state is in some doubt; see the notes after the results.", "structure": {"cell": {"a": 6.926, "c": 20.029}, "sites": [["Ca", "3a", 0, 0, 0], ["Mn", "3b", 0, 0, 0.5], ["Mn", "9d", 0.5, 0, 0.5], ["S", "6c", 0, 0, 0.231], ["S", "18h", 0.1611, 0.8389, 0.1009]], "relaxed_in": "r²SCAN", "starting_structure": "a calculated one from the Materials Project"}, "values": {"filled_shells": {"Mn 3d": {"electrons_per_atom": 5.2, "centre_eV": -3.87, "lower_mark_eV": -5.4, "upper_mark_eV": -2.0}, "S 3p": {"electrons_per_atom": 4.8, "centre_eV": -3.62, "lower_mark_eV": -5.6, "upper_mark_eV": -1.6}}, "states_at_the_fermi_level_per_eV_per_atom": 0.35, "mean_states_per_eV_per_atom_in_ranges_from_the_fermi_level": {"−1.5 to 0 eV": 0.22, "−0.3 to 0 eV": 0.24, "0 to 0.3 eV": 0.49, "0 to 1.5 eV": 0.77}, "shares_at_the_fermi_level_percent": {"S 3p": 52, "Mn 3d": 40, "Ca 3d": 2, "the rest": 5}, "states_at_the_fermi_level_per_eV_per_atom_of_its_element": {"Ca 3d": 0.11, "Mn 3d": 0.46, "S 3p": 0.3}}, "ground_state": {"method": "r²SCAN", "program": "our DFT code", "energy_above_hull_meV_per_atom": 43, "magnetic_order": "ferrimagnetic", "kind_of_order_is_decided_in_this_method": false}, "notes_on_the_results": {"notes": ["Within 1.5 eV of the Fermi level the density of states, per eV and atom and averaged over about 0.1 eV, is highest (1.32) at +1.20 eV. It stays above half of that from +0.53 to +1.43 eV. Within 1.5 eV of the Fermi level it is lowest (0.12) at −0.75 eV.", "The remaining notes are on the crystal's structure and ground state.", "Learned potentials relaxed some other structures of this formula and put them higher, and DFT didn't calculate them, so one may still be lower.", "The magnetic order is undecided, since the lowest states are too close to rank with confidence.", "The Mn ions lie on a symmetry axis and, by a rough count from the net moment, may have their d level partly filled, and no run started from a Jahn–Teller distortion that alternates from ion to ion. So r²SCAN could have missed a gap that needs such a distortion, or an order of the orbitals or charges."]}, "run_times": {"this_property": ["Our DFT code, r²SCAN single point with density of states, 2 runs (13 atoms, 6×6×6 k-mesh, 12×12×12 k-mesh for the density of states, spin-polarised): 60 to 61 s each on 16 vCPUs (AMD EPYC).", "Of these, the runs added for the analysis of the shells (methods run: r²SCAN) used 16 vCPU-minutes.", "Of these, the runs added for the analysis of the Fermi level (methods run: r²SCAN) used 16 vCPU-minutes.", "A calculation may also rest on runs that weren't added for it."]}}